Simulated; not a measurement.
{"formula": "U20Si16C3", "space_group": "P6/mmm", "property": "magnetic ground state among collinear orders", "method": {"name": "r²SCAN", "program": "dft", "known_error": "On compounds of Ce, Yb and the actinides in our tests, it told rightly whether a magnet has a net moment or is an antiferromagnet in 29 of 41, and gave moments to 30 of 43 that have no magnetic order. Its competing phases and elements may have used any of our builds. Put on one zero, their energies agreed within 0.13 meV per atom in nine of ten, but about one magnetic run in fifty ended in another state."}, "notes": ["The moments are spins alone, and a site's is that within a sphere whose radius is about 0.4 of its atom's shortest bond.", "A label such as U1 counts that element's sites, in the structure's order.", "The values with spin–orbit coupling rest on a further run, with no atom moved and the spins started along c. All the others leave it out. A small change in an actinide's spin doesn't show that the coupling matters little.", "The polarisation is averaged over about 0.1 eV.", "A partly filled 5f shell has several states in r²SCAN, and a calculation can end in one that is up to 0.1 eV per atom above the lowest, with another gap and another ranking of the magnetic orders. In our tests, r²SCAN's volumes for metals with moments on uranium ran from 4% too small to 7% too large.", "The moments on uranium are the spins alone, without the orbital moment, which opposes the spin and is usually as large or larger. The real moments on uranium, and their order, may be quite different, and in many such metals they vanish.", "DFT can miss strong correlation in the 5f bands of uranium, so the real states at the Fermi level may be quite different.", "r²SCAN can give a metal moments that are too large, or that the real one lacks, and can choose the wrong order."], "caution": "Some of these results are doubtful; see the notes after them.", "values": {"magnetic_order": "ferrimagnetic", "kind_of_order_is_decided_in_this_method": false, "net_moment_μB_per_formula_unit": 33.65, "magnetisation_T": 0.5, "site_moments_μB": {"U1": -2.41, "U2": 2.29, "U3": [1.76, 1.47], "U4": 1.98, "U5": [2.17, -2.03], "Si1": -0.09, "Si2": -0.03, "C": -0.13}, "spin_polarisation_at_fermi_level_percent": 47, "with_spin_orbit": {"sizes_of_spin_moments_μB": {"U": {"from": 1.3, "to": 2.23}}, "net_spin_moment_μB_per_formula_unit": 29.97}, "without_it_on_the_same_k_points": {"sizes_of_spin_moments_μB": {"U": {"from": 1.44, "to": 2.43}}, "net_spin_moment_μB_per_formula_unit": 32.58}, "list_of_orders": [{"order": "spins opposed in half of the U3–U5 pairs at 3.25 Å and none of the U3–U4 pairs at 3.54 Å", "energy_meV_per_magnetic_atom": -12.0}, {"order": "the ground state's order (spins opposed in 1/3 of the U3–U5 pairs at 3.25 Å and none of the U3–U4 pairs at 3.54 Å)", "energy_meV_per_magnetic_atom": -9.8}, {"order": "spins opposed in 1/6 of the U3–U5 pairs at 3.25 Å and 1/6 of the U3–U4 pairs at 3.54 Å", "energy_meV_per_magnetic_atom": -7.8}, {"order": "parallel spins", "energy_meV_per_magnetic_atom": 0}, {"order": "spins opposed in all of the U3–U5 pairs at 3.25 Å and none of the U3–U4 pairs at 3.54 Å", "energy_meV_per_magnetic_atom": 14.4}]}, "structure": {"cell": {"a": 10.484, "c": 8.202}, "sites": [["U", "1a", 0, 0, 0], ["U", "1b", 0, 0, 0.5], ["U", "6i", 0.5, 0, 0.2813], ["U", "6l", 0.2144, 0.4288, 0], ["U", "6m", 0.2095, 0.419, 0.5], ["Si", "4h", "1/3", "2/3", 0.2533], ["Si", "12n", 0.2246, 0, 0.2488], ["C", "3f", 0.5, 0, 0]], "relaxed_in": "r²SCAN", "starting_structure": "a calculated one from the Materials Project"}, "ground_state": {"method": "r²SCAN", "program": "dft", "energy_above_hull_meV_per_atom": 3}, "notes_on_the_results": {"notes": ["By their coarse meshes of k-points, the list's energies can be several meV off.", "The magnetic order is undecided, since the lowest states are too close to rank with confidence. One of them has opposed spins and no net moment, and the values are for another. Spins are opposed in 1/3 of the U3–U5 pairs at 3.26 Å and in none of the U3–U4 pairs at 3.55 Å.", "This is the lowest state found from 87 collinear starts. The list's distances and energies, per U, are from rougher runs with fewer k-points, on the structure relaxed from parallel spins. With the two compared states relaxed and with the full k-points, this state lies 15.0 meV per U below parallel spins. The order that is lowest in the list ends 4.7 meV per U above this one. The list leaves out further states, from −4.0 up.", "In its magnetic order, a distortion strains the crystal by up to 0.4% and shifts atoms by up to 0.09 Å, which is averaged out in the structure that is given."]}}